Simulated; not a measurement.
{"formula": "Ga2S3", "space_group": "I4_1md", "property": "piezoelectric response", "method": {"name": "r²SCAN+rVV10, from the Berry phases and stresses of strained cells, the Born charges and the vibrations at Γ, at 0 K, with the response to a field in r²SCAN", "program": "dft", "known_error": "In our tests of r²SCAN on three crystals like wurtzite, d₃₃ was 2 to 20% from the measured one, and a soft crystal's coefficients, or those whose electrons' and atoms' parts largely cancel, can be much further off."}, "notes": ["The coefficients are the independent ones of one domain, in Voigt's notation, with x along a and y in the plane of a and b. e is for a held strain, and d for a free crystal. Both change sign in the inverted crystal.", "The remaining notes are on the crystal's structure and ground state.", "The gap in r²SCAN+rVV10 is typically 20 to 30% too narrow, by our tests."], "caution": "The crystal's structure or ground state is in some doubt; see the notes after the results.", "structure": {"cell": {"a": 6.737, "c": 10.522}, "sites": [["Ga", "8b", 0, 0.2333, 0], ["S", "4a", 0, 0, 0.6258], ["S", "8b", 0, 0.2493, 0.2165]], "relaxed_in": "r²SCAN+rVV10", "starting_structure": "a calculated one from the Alexandria database"}, "values": {"largest_longitudinal_e_C_per_m2": 0.12, "largest_longitudinal_d_pC_per_N": 1.8, "largest_shear_d_pC_per_N": 3.8, "size_of_hydrostatic_d_pC_per_N": 1.5, "largest_longitudinal_g_mV_m_per_N": 27.9, "largest_thickness_coupling_k2_percent": 0.3, "largest_shear_thickness_coupling_k2_percent": 0.6, "largest_clamped_film_e31f_C_per_m2": 0.15, "largest_harvesting_figure_GPa": 0.36, "e_C_per_m2": {"e15": -0.09, "e31": -0.13, "e33": 0.05}, "d_pC_per_N": {"d15": -3.8, "d31": -1.5, "d33": 1.5}, "elastic_constants_GPa": {"C11": 87.6, "C12": 14.9, "C13": 13.7, "C33": 58.5, "C44": 24.7, "C66": 8.7}}, "ground_state": {"method": "r²SCAN+rVV10", "program": "dft", "energy_above_hull_meV_per_atom": 31, "magnetic_order": "none"}, "notes_on_the_results": {"notes": ["The longitudinal e is largest in size along any direction 57° from c, at −0.12 C/m². Of that, +0.14 comes from the electrons with the atoms held, and −0.26 from the atoms' shifts, to which the vibration at 390 cm⁻¹ (75% S and 25% Ga, by kinetic energy) gives −0.16.", "A plate's most nearly longitudinal thickness vibration has a coupling k² of up to 0.3%, with the plate's normal along (x, y, z) = (0.59, 0.59, 0.54). Along it, the static permittivity with the cell held is 7.3, and the stiffness against stretching is 61 GPa. A shear thickness vibration's k² is up to 0.6%, with the normal along (x, y, z) = (0.35, 0.35, 0.87). Its motion is along (x, y, z) = (0.60, 0.60, −0.52), with an e of 0.09 C/m² in size and a stiffness at zero field of 23.2 GPa. The static permittivity along that normal is 6.8.", "In a film that its substrate holds in the plane, the transverse coefficient e₃₁,f, which is the charge on its faces for a stretch in the plane, is up to 0.15 C/m² in size, with the film's normal along c. With that normal, e₃₁,f is −0.15 C/m² for any stretch in the plane. Of the −0.15, +0.35 comes from the electrons with the atoms held, and −0.50 from the atoms' shifts, to which the vibration at 346 cm⁻¹ (84% S and 16% Ga, by kinetic energy) gives −0.53. The harvesting figure e₃₁,f²/ε is up to 0.36 GPa, with the normal along c, where the film's relative permittivity is 6.5.", "In size, the largest longitudinal d is 1.8 pC/N, along any direction 59° from c. The largest voltage coefficient g of a plate with electrodes on its faces, which is d over the free crystal's permittivity, both along its normal, is 27.9 mV m/N, along any direction 58° from c. The largest shear coefficient of any cut is 3.8 pC/N in size, with the field along any direction normal to c, and the shear in a plane that contains the field. The hydrostatic coefficient, which is the polarisation that an equal pressure on all sides gives, is 1.5 pC/N in size. For a field along the polar axis, in whichever sense gives the larger result, the least of the three principal strain coefficients is −1.5 pC/N.", "The remaining notes are on the crystal's structure and ground state.", "The crystal lies 31 meV per atom above another structure of this formula, a measured one (COD 8101056) in space group Cc."]}, "run_times": {"this_property": ["r²SCAN+rVV10 finite-difference Γ-point phonons with their ground state (10 atoms, 75 k-points): 42 s on 16 vCPUs (AMD EPYC).", "r²SCAN DFPT permittivity and Born charges with their ground state (10 atoms, 75 k-points, further k-points of its own for the field's response): 14 s on 16 vCPUs (AMD EPYC).", "r²SCAN+rVV10 single point with Berry-phase polarisation, 5 runs (10 atoms, 4×4×4 k-mesh): 11 to 14 s each on 4 vCPUs (AMD EPYC), summing to 60 s.", "Together these used 19 vCPU-minutes."]}}